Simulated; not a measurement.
{"step": "TaF* → Ta* + F*", "covered_by": "F*, 12 in the cell, or 8.6 a nm²", "face": "Al₃Ta(110)", "about": "Part of a network of reactions for the thermal atomic layer deposition of Al3Ta on itself. The slab was cut from the crystal at rev-vdW-DF2's lattice (a = 3.846, c = 8.550 Å), and is 8.1 Å thick, with its lowest 57% of atoms held and Al outermost. In rev-vdW-DF2 it had the lowest surface energy of 23 endings of 9 low-index faces that aren't polar, each in its smallest cell, at chemical potentials midway between those of the film's equilibria with its two neighbouring solids. In rev-vdW-DF2's tests of this slab with Cl, CO and an adatom, a finer k-mesh than the energies' moved an energy of adsorption by up to 0.01 eV (0.7%), a wider cell (where the site was the same) by 0.01 eV (0.6%), and more held layers by 0.04 eV (2.3%), where the percentages are of those energies' mean size.", "method": "Plane-wave PAW DFT in our DFT code. rev-vdW-DF2 made the structures and vibrations, from starts that learned potentials proposed, and r²SCAN+rVV10, optB88-vdW and RPBE are single points on those structures. optB88-vdW is close kin to rev-vdW-DF2, so their agreement shows little. RPBE has no dispersion, so it binds large fragments too weakly, to the slab and to each other. A star marks what is adsorbed. Energies are electronic, with no zero-point energy unless they say so. PET-MAD ran with D3 dispersion. The slab is Al66Ta18, with its lowest 48 atoms held, in a cell of 1.40 nm² by 25 Å, with a dipole correction. Its k-mesh is 2×2 shifted for structures and 3×3 for energies, which are extrapolated from a Gaussian smearing of 0.2 eV. Each energy had a search for lower electronic states. rev-vdW-DF2's also tested for a magnet, and the other methods have spin only where it found one. In a bond or a structure the slab's atoms are marked (s) and the layer's (l), and z is from the slab's highest atom under the layer alone. Atoms count as bonded within 1.22 times the sum of their covalent radii plus 0.1 Å, and hollows of different stacking aren't told apart. Wavenumbers are with the slab held still, so by the reduced mass the stretch of a bond to one of its atoms is too low, by up to about half where that atom is much the lighter. The layer is held still too, so the stretch of a heavy atom's bond to one of its light atoms can be several times too low. The layer's copies are spectators, and whatever the equation names is added to them. Every structure has that same count, which stay whole on the slab but are arranged anew, and its energy is taken against the layer alone, as its own search arranged it, which needn't be the lowest way. What is added can squeeze the spectators into the rest of a small cell, which can cost more than on a wide face at this coverage. Only a metal atom that is added, bare or in a complex, may bond to spectators, and not if one of its ligands is their like. Any other bond to one counts as another species, and so as another step. Whether such a layer would form, or last at a process's temperature, isn't tested here. Each reactant and product is at its lowest found, in a cell of its own with the whole layer.", "the_layer_alone_in_rev-vdW-DF2": {"copies_by_their_bonds": {"F to 2 Al": 12}}, "search": "The learned potential PET-MAD began 18 scans and 40 guesses with the bonds half made, tried tops in 64 further arrangements of the spectators, and refined the lowest. DFT tried 3 of its lowest paths, and a lower one may exist. Moves between sites, of the spectators too, are taken to be faster than the step.", "known_errors": ["Against 15 barriers of small molecules on Ru, Rh, Ir and NiAl, derived from measurements (three are those of functionals that match molecular beams, one of them RPBE), the mean absolute error was 0.41 eV (46% of the mean size) in rev-vdW-DF2, 0.50 (55%) in r²SCAN+rVV10, 0.35 (39%) in optB88-vdW and 0.16 (18%) in RPBE. On average rev-vdW-DF2 put the 7 from the gas 0.56 eV (77%) too low, the 5 splittings on the surface 0.29 eV (31%) too low and the 3 recombinations 0.28 eV (22%) too high. In rev-vdW-DF2, 29 differences between them of over 0.2 eV (0.87 on average) were 58% off, and 86% had the right sign. So rev-vdW-DF2 missed our pass mark (0.2 eV and 25%, with differences under 50% off and 85% right in sign). RPBE met it. Trends between faces are barely tested. No measured case had a halogen, a precursor or a large ligand, or was on Mo or a silicide.", "In all 26 whole reactions that were checked against tabulated enthalpies (of metal halides, carbonyls and RuO₄), all four methods put the way from the gaseous precursor to the film too far uphill, by a mean 1.6 to 1.9 eV a molecule (47% to 57% of the mean size). Their spread doesn't show this error, and how it's shared among the steps is unknown.", "That check is of clean faces. Among spectators only two values were checked, water's binding among O on Ru and CO's barrier to burning among O on Rh (with 0.44 of a layer, against the measured 0.5), and the mean absolute error was 0.18 eV (20% of the mean size) in rev-vdW-DF2, 0.33 (37%) in r²SCAN+rVV10, 0.18 (21%) in optB88-vdW and 0.27 (30%) in RPBE. These are too few for a pass.", "A lower arrangement may exist. A fragment that is no step's reactant has seldom had such a start.", "Of 161 random states and tops on covered faces, a search twice as long from another seed found one lower by over 0.1 eV for 29 (18%), by 1.12 eV at most, and only a higher one for 25. It found one for 1 of the 2 that had none.", "In 14 random cases with no spin in the narrower cells, VASP's r²SCAN+rVV10 gave the saddles' heights over their two ends within 0.008 eV of this program's on average (1.0% of their mean size), and 0.04 eV at worst."], "outcome": "The top is a saddle that was converged on DFT's forces, with a negative curvature along its mode. DFT relaxations from its two sides gave the structures before and after it. Those could stop at 0.05 eV/Å, so either may be a shelf and no true minimum.", "top_above_the_reactants_eV": {"covered": {"r²SCAN+rVV10": 2.17, "optB88-vdW": 2.1, "RPBE": 2.62}, "clean": {"rev-vdW-DF2": 0.94, "r²SCAN+rVV10": 1.2, "optB88-vdW": 0.9, "RPBE": 1.13}}, "rise_of_the_top_from_the_clean_face_eV": {"r²SCAN+rVV10": 1.55, "optB88-vdW": 1.49, "RPBE": 2.59, "signs": "agree"}, "rates": {"about": "By transition-state theory, at kT/h over the highest in free energy of the top and the two sides, with no tunnelling, diffusion or count of equivalent paths. Where two fragments meet, a constant is per site, and is to be multiplied by both coverages. The adsorbate's atoms vibrate harmonically on a rigid slab, with imaginary modes and those under 50 cm⁻¹ raised to that, which understates the entropy of what is loosely bound. They leave out the layer's own vibrations and the entropy of its arrangements. The products apart have no energy here, so no rise to them is counted.", "°C": [200, 300, 400], "forward": {"rev-vdW-DF2_zero_point_change_to_the_top_eV": -0.01, "rev-vdW-DF2_prefactor_over_the_top_at_300_°C_per_s": "2.8e+12", "log10_rate_constant_per_s": {"rev-vdW-DF2": [-11.4, -7.2, -4.3], "r²SCAN+rVV10": [-10.5, -6.5, -3.7], "optB88-vdW": [-9.8, -5.9, -3.1], "RPBE": [-15.3, -10.5, -7.0], "range": [5.5, 4.6, 3.9], "range_without_RPBE": [1.6, 1.3, 1.2]}}}, "in_rev-vdW-DF2": {"apart": {"TaF*": "Ta to 5 Al and 1 Ta", "F*": "F to 1 Al"}, "along_the_path": {"before": {"eV_against_the_top_on_the_structures_mesh": -0.69, "parting_Ta1–F2_Å": 1.89, "bonded": "Ta to 4 Al and 1 Ta"}, "top": {"eV_against_the_top_on_the_structures_mesh": 0.0, "parting_Ta1–F2_Å": 3.23, "bonded": "Ta to 5 Al and 1 Ta; F to 1 Al"}, "after": {"eV_against_the_top_on_the_structures_mesh": -0.01, "parting_Ta1–F2_Å": 3.58, "bonded": "Ta to 5 Al and 1 Ta; F to 1 Al"}}, "at_the_top": {"bonds_to_the_slab_Å": {"Ta1–Ta(s)": [2.57], "Ta1–Al(s)": [2.68, 2.68, 2.73, 2.88, 3.28], "F2–Al(s)": [1.72]}, "bader_charge_e": "not given, as its basins were doubtful", "work_function_eV": {"the_layer_alone": 5.18, "with_it": 4.73}, "moment_of_the_cell_μB": 0.45, "wavenumbers_cm-1": "38 81 95 108 145 520", "to_the_nearest_spectators_Å": ["F2–F(l) 3.97", "Ta1–F(l) 4.09", "Ta1–F(l) 4.12"], "structure_Å": "Ta1 0.00 0.00 0.78; F2 -2.26 -2.09 1.75; Ta(s) -1.13 -0.40 -1.49; Al(s) 1.61 -0.36 -1.33; Al(s) -2.27 1.62 0.06; Al(s) 2.53 1.90 -0.11; Al(s) 0.32 -2.56 -0.12; Al(s) 0.20 2.67 0.57; Al(s) -2.44 -2.42 0.07; F(l) -3.19 -5.71 0.39; F(l) -3.73 1.60 1.27; F(l) 0.33 3.96 1.88"}}, "notes": ["Ta* is bonded to a spectator, which the reactant and the top weren't allowed to be. So the two sides aren't alike, and no energy or rate is taken from the products."], "doubts": ["Some of these results are doubtful; see the notes after them."], "notes_on_the_results": {"doubts": ["TaF*, with the layer, moves an atom of the slab by about 1.01 Å, so it doesn't simply lie on the face as that was cut.", "F*, with the layer, moves an atom of the slab by about 1.65 Å, so it doesn't simply lie on the face as that was cut.", "On a rigid slab the saddle has no imaginary mode, so its lowest one is left out of the rates.", "The top, with the layer, moves an atom of the slab by about 1.13 Å, so it doesn't simply lie on the face as that was cut."]}, "run_times": ["a search for a fragment's layers with the learned potential PET-MAD (114 atoms): 6,255 s on 16 vCPUs (AMD EPYC).", "anneals by molecular dynamics, and relaxations with a learned potential, and not DFT (96 atoms): 105 s on one shared H100.", "relaxations with a learned potential, and not DFT (96 atoms): 2 s on one shared H100.", "rev-vdW-DF2 relaxation of a slab in our DFT code, 5 runs (96 atoms): 53 to 419 s each on 16 vCPUs (AMD EPYC, Intel Xeon).", "rev-vdW-DF2 single point on a slab in our DFT code, with a search for lower electronic states, 4 runs (96 to 98 atoms): 28 to 791 s each on 16 vCPUs (AMD EPYC, Intel Xeon).", "a search for a fragment's poses with the learned potential PET-MAD (86 atoms): 239 s on 16 vCPUs (Intel Xeon).", "a search for a step's saddles with the learned potential PET-MAD, 2 runs (86 to 98 atoms): 444 to 2,632 s each on 16 vCPUs (AMD EPYC).", "a search for a fragment's poses among spectators with the learned potential PET-MAD (98 atoms): 312 s on 16 vCPUs (AMD EPYC).", "rev-vdW-DF2 search for a saddle and its ends in our DFT code, with the learned potential PET-MAD choosing the steps (98 atoms): 3,051 s on 16 vCPUs (AMD EPYC).", "r²SCAN+rVV10 single point on a slab in our DFT code, with a search for lower electronic states, 2 runs (96 to 98 atoms): 282 to 568 s each on 16 vCPUs (AMD EPYC, Intel Xeon).", "optB88-vdW single point on a slab in our DFT code, with a search for lower electronic states, 2 runs (96 to 98 atoms): 123 to 909 s each on 16 vCPUs (AMD EPYC, Intel Xeon).", "RPBE single point on a slab in our DFT code, with a search for lower electronic states, 2 runs (96 to 98 atoms): 76 to 209 s each on 16 vCPUs (AMD EPYC, Intel Xeon).", "rev-vdW-DF2 force constants of an adsorbate by finite differences in our DFT code (98 atoms): 400 s on 16 vCPUs (AMD EPYC)."]}